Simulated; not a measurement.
{"material": "amorphous SiO₂/largely crystalline HfO₂ with an oxide layer of 75% La and 25% Li", "family": "dipole layers between amorphous silica and largely crystalline hafnia", "design": {"dopant": "La", "codopant": "Li", "share": 25}, "added_cations_1e14_per_cm2": {"La": 5.44, "Li": 1.81}, "method": "Learned potentials made this structure. NEP89 quenched the two films, and PET-MAD relaxed them, and then, with every mass set to 25 u, melted the middle of the stack at 5000 K, held it at 3200 K for 4.5 ps, cooled it to 1400 K in 9 ps and then to 100 K, and relaxed it. r²SCAN at 500 eV (PAW, Γ point, dipole correction) then relaxed it for up to 12 steps, towards 0.12 eV/Å. Atoms tagged 0 stayed where the potentials put them, and those tagged 2 moved as one body. The undoped stacks' and crystalline oxides' values were calculated beforehand in the DFT code, with the same PAW files. A threshold shift is the vacuum step of a blank, which is the same stack with a layer of HfO₂, less this stack's.", "check_against_measurements": "This method missed its check: for six elements, differences between mean shifts were 0.32 V off, where 0.25 was allowed and predicting no change gives 0.44. That supports a large change's direction, and not its size. The other quantities are unchecked. No measured shift was compared for Li.", "limits": "There is no silicon channel, gate metal or fixed charge, and the layer was put at the interface by hand. The potentials have no explicit long-range electrostatics. PET-MAD's energies favour large dipoles more than r²SCAN's do, so it probably exaggerates differences between layers. The slab's free faces can set its gap. The melt's height is fixed by an assumed volume for each oxide, which the added thickness mostly repeats.", "note": "This is one small glass. Its step scatters from glass to glass by 0.6 to 1.2 V, depending on the layer, so only the mean of many is a prediction. A state's shares are as the DFT code divides it among the atoms, and another division would give other shares.", "zero_of_the_shifts": "The blank only adds HfO₂ to HfO₂, which should shift nothing, yet its vacuum step lies 0.26 ± 0.05 V from that of the stack with no layer, for an unknown cause. So the zero of these shifts is unsure by about that much, and those from the blank were mostly more negative than the measured ones.", "threshold_shift_of_all_cells_V": {"mean": -0.738, "standard_error": 0.068, "cells": 127, "mean_from_the_stack_with_no_layer": -0.471}, "r2SCAN": {"vacuum_step_hafnia_less_silica_eV": -0.735, "slab_gap_eV": 3.88, "highest_filled_state_shares": {"Si": 0.0, "O": 0.92, "Hf": 0.03, "La": 0.04, "Li": 0.01}, "lowest_empty_state_shares": {"Si": 0.06, "O": 0.59, "Hf": 0.15, "La": 0.17, "Li": 0.03}, "threshold_shift_V": -1.06, "largest_force_left_eV_per_angstrom": 0.084, "dopants": {"La": {"effective_coordination_number": 5.0, "oxygen_bond_angstrom": 2.399, "share_of_its_oxygens_on_Si": 0.35, "share_of_its_oxygens_on_Hf": 0.57}, "Li": {"effective_coordination_number": 3.3, "oxygen_bond_angstrom": 1.987, "share_of_its_oxygens_on_Si": 0.4, "share_of_its_oxygens_on_Hf": 0.6}}, "Si_O_Si_bridges": 44, "oxygens_on_one_Si": 8, "O_O_bonds": 0}, "structure_from_the_learned_potentials": {"cell_angstrom": [10.5, 10.5, 29.0], "elements": "Si O O Si O O Si O O O O O O O O O O O Si Si O Si O O O O Si Si O O Si O O Si Si O Si O Si Si O O O O Si Si O O O O O O O Si Si O O O Si Si Si O O Si O O O Si O O O Si O O O O Hf O O O O Hf O O O O Hf O O O O O O Hf O Hf O O Hf O O O O Hf Hf Hf Hf Hf O Hf Hf Hf Hf O Hf Hf Hf O Hf O O O O Hf O Hf O O O O O O O O O O Hf O O Hf O Hf O O La O La O O O Li La O O La La La Li O O O O", "tags": "001001101000110110010000100110111011001001111000011011011100100101110101111211211112112222121222212212221121211121221122111221112212122211222112111111111111111111", "positions_angstrom": [[9.808, 4.388, 6.025], [6.827, 3.411, 7.819], [7.404, 6.225, 11.3], [0.954, 9.727, 6.472], [6.502, 7.398, 5.476], [5.069, 6.51, 9.845], [2.953, 4.512, 9.277], [2.878, 5.903, 8.381], [8.572, 7.781, 9.76], [0.759, 0.532, 5.487], [5.803, 4.938, 6.028], [9.678, 7.114, 7.48], [5.352, 3.968, 14.762], [5.007, 9.899, 11.033], [9.866, 4.404, 7.64], [3.428, 8.424, 9.431], [8.984, 1.639, 12.013], [4.779, 7.23, 7.314], [6.358, 0.833, 6.46], [7.632, 1.914, 12.932], [8.28, 4.0, 5.631], [10.03, 7.358, 5.917], [0.396, 3.266, 5.532], [7.738, 0.859, 7.359], [6.339, 4.163, 10.206], [0.888, 8.255, 5.791], [6.811, 3.658, 6.222], [8.933, 6.651, 10.868], [2.392, 9.908, 11.256], [4.859, 0.7, 7.177], [10.359, 4.293, 9.166], [3.662, 7.805, 12.154], [3.683, 1.647, 11.487], [3.263, 0.778, 7.611], [5.775, 3.21, 9.044], [3.108, 4.765, 10.841], [3.914, 7.117, 8.657], [10.159, 9.804, 7.494], [5.174, 1.048, 11.072], [6.037, 6.415, 6.672], [4.265, 3.652, 8.638], [9.095, 8.135, 14.622], [5.731, 1.704, 9.686], [1.438, 3.922, 9.081], [5.948, 5.576, 10.847], [0.844, 1.93, 6.337], [7.196, 6.24, 7.83], [6.655, 10.052, 5.479], [10.175, 5.834, 5.35], [0.924, 1.513, 10.916], [9.926, 5.59, 10.132], [2.39, 1.992, 6.9], [9.487, 7.434, 12.156], [2.413, 0.928, 10.706], [7.415, 8.677, 5.874], [7.847, 0.998, 14.204], [9.577, 3.122, 9.952], [2.975, 0.934, 9.187], [9.21, 0.554, 8.006], [8.287, 7.394, 8.249], [9.818, 1.692, 10.629], [6.299, 2.237, 5.616], [8.869, 8.301, 5.229], [3.654, 8.906, 10.998], [10.222, 1.77, 7.537], [0.537, 9.37, 13.492], [6.254, 1.363, 12.218], [6.327, 4.638, 13.666], [7.6, 8.695, 7.516], [9.202, 0.558, 9.63], [2.43, 9.941, 7.14], [10.325, 7.927, 13.531], [2.736, 0.14, 20.108], [6.268, 7.934, 19.799], [6.211, 5.426, 20.096], [6.26, 8.963, 23.759], [6.34, 4.008, 18.657], [0.491, 2.629, 17.914], [2.762, 8.966, 23.761], [6.236, 0.161, 19.939], [2.804, 0.499, 15.448], [1.003, 6.572, 19.66], [6.273, 2.646, 20.051], [4.507, 6.56, 21.757], [9.712, 2.718, 20.05], [4.578, 8.154, 17.885], [4.505, 2.562, 23.333], [9.758, 6.524, 23.718], [1.009, 9.285, 21.948], [2.758, 3.711, 23.771], [1.768, 8.52, 16.759], [6.256, 1.269, 23.704], [7.554, 7.966, 17.598], [2.759, 10.4, 22.228], [1.001, 1.314, 21.748], [6.261, 10.4, 22.231], [4.504, 1.31, 21.748], [1.013, 6.848, 13.733], [9.76, 10.404, 22.234], [9.76, 8.968, 23.766], [7.977, 5.316, 18.156], [4.51, 9.283, 21.942], [8.009, 1.313, 21.752], [4.51, 7.816, 23.338], [0.903, 1.417, 19.671], [8.087, 1.353, 19.635], [1.006, 2.562, 23.338], [1.299, 1.443, 16.403], [6.253, 3.711, 23.761], [2.832, 4.083, 18.144], [7.992, 6.919, 19.422], [9.664, 4.036, 18.582], [8.011, 7.816, 23.338], [2.816, 5.385, 20.067], [6.257, 5.151, 22.237], [2.757, 5.152, 22.244], [4.538, 6.817, 19.615], [9.919, 7.729, 19.053], [1.009, 7.818, 23.343], [9.757, 1.272, 23.709], [5.399, 8.552, 14.72], [4.786, 2.857, 17.973], [2.622, 7.866, 19.598], [9.759, 5.154, 22.244], [8.012, 6.562, 21.756], [2.834, 9.329, 18.243], [9.745, 5.412, 20.124], [8.208, 10.489, 18.16], [8.009, 4.036, 21.951], [8.013, 9.285, 21.946], [2.59, 3.128, 16.397], [2.759, 6.523, 23.714], [4.562, 5.375, 18.073], [2.755, 1.269, 23.699], [1.008, 4.038, 21.956], [6.262, 6.521, 23.709], [6.314, 9.563, 18.101], [9.824, 0.198, 20.149], [4.504, 4.034, 21.946], [8.007, 2.565, 23.338], [9.756, 3.713, 23.77], [4.483, 1.499, 19.634], [2.699, 2.648, 19.522], [1.005, 6.565, 21.76], [7.03, 8.338, 13.454], [10.131, 0.687, 15.768], [2.884, 5.575, 12.972], [5.374, 5.201, 12.359], [3.525, 6.512, 14.886], [7.426, 3.529, 13.142], [8.079, 1.022, 16.113], [5.382, 6.594, 16.039], [6.92, 6.043, 14.23], [0.999, 5.185, 18.164], [4.785, 1.685, 15.82], [2.691, 8.722, 14.531], [9.761, 9.027, 17.003], [9.768, 0.279, 13.977], [1.26, 0.222, 18.006], [4.32, 0.233, 18.065], [6.318, 0.225, 16.468], [7.984, 2.815, 18.085]]}, "structure_after_r2SCAN": {"cell_angstrom": [10.5, 10.5, 29.0], "elements": "Si O O Si O O Si O O O O O O O O O O O Si Si O Si O O O O Si Si O O Si O O Si Si O Si O Si Si O O O O Si Si O O O O O O O Si Si O O O Si Si Si O O Si O O O Si O O O Si O O O O Hf O O O O Hf O O O O Hf O O O O O O Hf O Hf O O Hf O O O O Hf Hf Hf Hf Hf O Hf Hf Hf Hf O Hf Hf Hf O Hf O O O O Hf O Hf O O O O O O O O O O Hf O O Hf O Hf O O La O La O O O Li La O O La La La Li O O O O", "tags": "001001101000110110010000100110111011001001111000011011011100100101110101111211211112112222121222212212221121211121221122111221112212122211222112111111111111111111", "positions_angstrom": [[9.808, 4.388, 6.025], [6.827, 3.411, 7.819], [7.423, 6.241, 11.237], [0.954, 9.727, 6.472], [6.502, 7.398, 5.476], [5.077, 6.527, 9.831], [2.96, 4.511, 9.275], [2.878, 5.903, 8.381], [8.598, 7.807, 9.744], [0.759, 0.532, 5.487], [5.803, 4.938, 6.028], [9.678, 7.114, 7.48], [5.525, 4.037, 14.757], [5.01, 9.905, 10.996], [9.866, 4.404, 7.64], [3.423, 8.435, 9.402], [9.015, 1.623, 11.988], [4.779, 7.23, 7.314], [6.358, 0.833, 6.46], [7.664, 1.946, 12.886], [8.28, 4.0, 5.631], [10.03, 7.358, 5.917], [0.396, 3.266, 5.532], [7.738, 0.859, 7.359], [6.339, 4.174, 10.192], [0.888, 8.255, 5.791], [6.811, 3.658, 6.222], [8.954, 6.667, 10.841], [2.397, 9.919, 11.22], [4.859, 0.7, 7.177], [10.372, 4.298, 9.159], [3.651, 7.805, 12.104], [3.701, 1.646, 11.48], [3.263, 0.778, 7.611], [5.774, 3.217, 9.043], [3.129, 4.747, 10.831], [3.914, 7.117, 8.657], [10.159, 9.804, 7.494], [5.19, 1.05, 11.054], [6.037, 6.415, 6.672], [4.265, 3.652, 8.638], [9.173, 8.205, 14.556], [5.741, 1.708, 9.672], [1.446, 3.92, 9.066], [5.959, 5.592, 10.827], [0.844, 1.93, 6.337], [7.196, 6.24, 7.83], [6.655, 10.052, 5.479], [10.175, 5.834, 5.35], [0.946, 1.542, 10.902], [9.944, 5.604, 10.104], [2.39, 1.992, 6.9], [9.528, 7.45, 12.112], [2.428, 0.941, 10.695], [7.415, 8.677, 5.874], [7.878, 1.072, 14.178], [9.589, 3.13, 9.945], [2.993, 0.95, 9.181], [9.21, 0.554, 8.006], [8.287, 7.394, 8.249], [9.841, 1.697, 10.608], [6.299, 2.237, 5.616], [8.869, 8.301, 5.229], [3.653, 8.913, 10.965], [10.222, 1.77, 7.537], [0.615, 9.383, 13.383], [6.274, 1.365, 12.199], [6.432, 4.69, 13.598], [7.6, 8.695, 7.516], [9.215, 0.557, 9.626], [2.43, 9.941, 7.14], [10.39, 7.954, 13.467], [2.869, 0.139, 19.924], [6.385, 7.924, 19.646], [6.354, 5.42, 19.906], [6.392, 8.956, 23.568], [6.476, 4.004, 18.466], [0.667, 2.674, 17.742], [2.894, 8.958, 23.57], [6.361, 0.16, 19.763], [2.93, 0.5, 15.281], [1.124, 6.584, 19.47], [6.415, 2.65, 19.858], [4.639, 6.553, 21.566], [9.839, 2.731, 19.848], [4.692, 8.171, 17.74], [4.637, 2.555, 23.142], [9.89, 6.517, 23.527], [1.141, 9.277, 21.757], [2.89, 3.703, 23.58], [1.848, 8.521, 16.662], [6.388, 1.262, 23.513], [7.652, 7.96, 17.436], [2.891, 10.392, 22.036], [1.133, 1.307, 21.557], [6.393, 10.393, 22.04], [4.636, 1.302, 21.556], [1.035, 6.843, 13.705], [9.892, 10.397, 22.043], [9.892, 8.96, 23.575], [8.102, 5.319, 17.964], [4.642, 9.275, 21.751], [8.141, 1.306, 21.561], [4.642, 7.809, 23.146], [1.029, 1.441, 19.49], [8.22, 1.367, 19.451], [1.138, 2.555, 23.147], [1.432, 1.466, 16.233], [6.385, 3.704, 23.57], [2.944, 4.093, 17.969], [8.104, 6.903, 19.255], [9.798, 4.05, 18.381], [8.143, 7.809, 23.147], [2.93, 5.374, 19.873], [6.389, 5.143, 22.046], [2.889, 5.144, 22.052], [4.656, 6.818, 19.447], [10.024, 7.736, 18.912], [1.141, 7.811, 23.152], [9.889, 1.264, 23.517], [5.439, 8.566, 14.59], [4.903, 2.868, 17.81], [2.748, 7.867, 19.454], [9.891, 5.147, 22.053], [8.144, 6.555, 21.565], [2.954, 9.347, 18.116], [9.883, 5.402, 19.932], [8.326, 10.502, 17.987], [8.141, 4.029, 21.76], [8.145, 9.278, 21.754], [2.731, 3.14, 16.203], [2.891, 6.516, 23.523], [4.684, 5.38, 17.909], [2.887, 1.262, 23.508], [1.14, 4.03, 21.765], [6.394, 6.513, 23.517], [6.428, 9.564, 17.947], [9.961, 0.204, 19.952], [4.636, 4.026, 21.755], [8.139, 2.557, 23.147], [9.888, 3.706, 23.579], [4.609, 1.511, 19.454], [2.83, 2.653, 19.347], [1.137, 6.558, 21.569], [7.108, 8.438, 13.381], [10.249, 0.741, 15.625], [2.9, 5.541, 12.996], [5.408, 5.219, 12.34], [3.614, 6.506, 14.833], [7.489, 3.569, 13.02], [8.197, 1.058, 16.069], [5.526, 6.598, 15.941], [7.06, 6.093, 14.111], [1.128, 5.218, 17.96], [4.924, 1.684, 15.682], [2.783, 8.727, 14.445], [9.881, 9.054, 16.892], [9.839, 0.307, 13.883], [1.401, 0.256, 17.833], [4.44, 0.249, 17.89], [6.435, 0.184, 16.307], [8.119, 2.806, 17.885]]}, "run_times": ["melt and quench of 2 cells with the learned potential PET-MAD, 64 runs (162 atoms): 2,010 to 5,324 s each on 4 vCPUs (AMD EPYC, Intel Xeon).", "r²SCAN relaxation, 127 runs (162 atoms): 122 to 1,111 s each on 16 vCPUs (AMD EPYC, Intel Xeon).", "HSE06 single point, 4 runs (162 atoms): 418 to 564 s each on 16 vCPUs (AMD EPYC)."]}